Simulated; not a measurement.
{"formula": "MgS", "space_group": "Fm-3m", "property": "relaxed structure and formation energy", "method": {"name": "r²SCAN", "program": "dft", "known_error": "On compounds other than oxides and halides in our tests, it missed measured formation enthalpies by 0.06 eV per atom and volumes by 1.6% on average. Its competing phases and elements may have used one too. Put on one zero, their energies agreed within 0.13 meV per atom in nine of ten, but about one magnetic run in fifty ended in another state."}, "notes": ["A learned potential took the relaxation's first steps, and DFT finished it. No distortion of lower symmetry was looked for, except any that an order of spins or orbitals brings, so the crystal may be unstable against one.", "The hull is built from a list of measured and predicted phases of these elements, in the same method. Most of those were relaxed by a learned potential and then loosely by DFT, which in a few left the potential's cell as it was.", "The formation energy is relative to hcp Mg and orthorhombic S₈.", "The gap in r²SCAN is typically 20 to 30% too narrow, by our tests."], "structure": {"cell": {"a": 5.204}, "sites": [["Mg", "4a", 0, 0, 0], ["S", "4b", 0.5, 0.5, 0.5]], "relaxed_in": "r²SCAN", "before_relaxation": {"source": "a measured one from the Crystallography Open Database", "space_group": "Fm-3m", "cell": {"a": 5.203}, "sites": [["Mg", "4a", 0, 0, 0], ["S", "4b", 0.5, 0.5, 0.5]]}}, "values": {"formation_energy_eV_per_atom": -1.677, "energy_above_hull_meV_per_atom": 0, "cohesive_energy_eV_per_atom": 4.01, "band_gap_eV": 3.46, "gap_is_direct": false, "least_direct_gap_eV": 4.64, "density_g_per_cm3": 2.66, "volume_Å3_per_atom": 17.61, "magnetic_order": "none", "dimensions_of_bonding": 3, "is_polar": false, "nearest_neighbours_Å": {"Mg–S": 2.6}, "neighbours": {"Mg": "6 S at 2.60 Å [MgS₆ octahedron]", "S": "6 Mg at 2.60 Å"}, "shortest_distances_of_other_pairs_Å": {"Mg–Mg": 3.68}, "lowest_mixture_of_other_formulas": [{"formula": "MgS2", "space_group": "Pa-3", "share_of_atoms": 0.75, "formation_energy_eV_per_atom": -1.113, "structure_is_by_analogy": true}, {"formula": "Mg", "share_of_atoms": 0.25}], "energy_above_that_mixture_meV_per_atom": -842}, "measured": ["Measured at an unlisted temperature: a = 5.203 Å (Wyckoff, Crystal Structures, volume 1, 1963; COD 9008672). The relaxed volume is 0.1% larger.", "The measured enthalpy of formation is −1.79 eV per atom, at 298 K, taken here to be of the form with space group Fm-3m (quoted by Stevanović et al., Physical Review B, 2012).", "The measured cohesive energy is 4.04 eV per atom, with the zero-point energy taken out (quoted by Goldzak et al., arXiv:2208.04865, 2022).", "The measured bulk modulus is 78.9 ± 3.7 GPa (quoted by Gökoğlu et al., Computational Materials Science, 2009).", "The measured heat capacity is 22.8 J/(K·mol of atoms), at 298 K (quoted by the CRC Handbook of Chemistry and Physics, 2000).", "The measured standard entropy is 25.15 J/(K·mol of atoms), at 298 K (quoted by the CRC Handbook of Chemistry and Physics, 2000).", "The measured highest infrared-active phonon that isn't an LO mode is 240 cm⁻¹, by infrared spectroscopy (quoted by Chmeruk and Núñez-Valdez, arXiv:2212.11645, 2022).", "A measured enthalpy of formation is usually for about 298 K, and from the elements in their standard states. It includes zero-point motion and the heat that the compound and its elements take up from 0 K, which a calculated formation energy leaves out.", "A measured cohesive energy includes spin–orbit coupling, which usually lowers it, and which matters only with heavier elements. Zero-point motion, which a calculated one leaves out, lowers it too, unless that has been taken out.", "Measured: cohesive energy 739 kJ/mol (heats of formation).", "Measured: cohesive energy 185 kcal/mol (six-coordinate structure).", "Measured: density 2.68 g/cm³ (cubic, 298 K).", "Measured: density 2.68 g/cm³ (cubic, theoretical density).", "Measured: formation enthalpy -348 kJ/mol (niningerite, 298.15 K).", "Measured: formation enthalpy -346 kJ/mol (298.15 K).", "Measured: volume 17.61 Å³/atom (diffraction)."], "notes_on_the_results": {"notes": ["Through its 6 S, Mg shares edges with 12 Mg, and corners with 6 Mg (Mg–S–Mg 180°).", "Learned potentials relaxed some other structures of this formula and put them higher, and DFT didn't calculate them, so one may still be lower. The nearest are in space groups P6_3mc and R3m, and are estimated to lie about 30 and 30 meV per atom higher.", "The relaxed crystal is itself among the listed phases, one from the Materials Project, and the Materials Project or the COD lists a sample in its space group.", "No moments survive from a start with parallel spins.", "The band gap is indirect, from Γ to X. The least direct gap lies at Γ."]}, "run_times": {"relaxation_and_ground_state": ["r²SCAN single point, 2 runs (2 atoms): 4 s (6×6×6 k-mesh, spin-polarised) and 5 s (1,024 k-points) on 4 vCPUs (Intel Xeon).", "r²SCAN relaxation (2 atoms, 6×6×6 k-mesh, 4 steps): 3 s on 4 vCPUs (Intel Xeon).", "r²SCAN single point with band energies, 3 runs (2 atoms, 6×6×6 k-mesh): from 3 s (bands at 18 k-points) to 4 s (bands at 68 k-points) on 4 vCPUs (Intel Xeon), summing to 10 s.", "Together these used 88 vCPU-seconds."]}}